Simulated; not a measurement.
{"series": "Ions by the loss of OSiMe3 from Zn(OSiMe3)X, in the gas", "what_changes": "the ligand X", "about": "These values are gathered from the members' own records, and the series may have further members that aren't given here. A pair of members is compared in the methods that have both. The methods disagree on it if two put it in opposite orders, each by more than any stated margin, and it's otherwise too close to tell if one is within that margin. Signs are counted likewise. A percentage is null where the mean size is within the margin. Agreement between methods doesn't show that they're right.", "quantities": [{"quantity": "the threshold at 0 K of dissociative attachment, with the electron on what is lost, in eV", "methods_and_checks": ["A threshold is the least energy that an electron has to bring for the parts at rest, with no barrier or resonance calculated, and a negative one means that the step gives out energy. Single points in PySCF, in a triple-zeta basis with diffuse functions (quadruple zeta for CCSD(T)), on ωB97X-D3(BJ) structures, with a shared spin–orbit shift and, unless the value is vertical, zero-point energy. A member may never have been made. Each ion has the lowest form that any start reached. Other isomers weren't searched for, and may lie lower. Thresholds of attachment aren't checked against measurements."], "members": [{"member": "e⁻ + ZnH(OSiMe3) → ZnH + OSiMe3⁻ (X = H)", "ωB97M-V": 1.68, "PBE0-D3(BJ)": 1.65, "r²SCAN-D4": 1.63, "B2GP-PLYP-D3(BJ)": 1.74, "CCSD(T)": 1.83}, {"member": "e⁻ + ZnMe(OSiMe3) → ZnMe + OSiMe3⁻ (X = Me)", "ωB97M-V": 1.7, "PBE0-D3(BJ)": 1.68, "r²SCAN-D4": 1.66, "B2GP-PLYP-D3(BJ)": 1.74}, {"member": "e⁻ + ZnEt(OSiMe3) → ZnEt + OSiMe3⁻ (X = Et)", "ωB97M-V": 1.65, "PBE0-D3(BJ)": 1.62, "r²SCAN-D4": 1.59, "B2GP-PLYP-D3(BJ)": 1.67}, {"member": "e⁻ + Zn(OSiMe3)2 → Zn(OSiMe3) + OSiMe3⁻ (X = OSiMe3, trimethylsiloxo)", "ωB97M-V": 1.53, "PBE0-D3(BJ)": 1.52, "r²SCAN-D4": 1.48, "B2GP-PLYP-D3(BJ)": 1.55}], "agreement": {"margin": 0.05, "all methods": {"on_each_member's_sign": {"agree": 4, "disagree": 0}, "on_each_pair's_order": {"agree": 3, "disagree": 0, "too_close_to_tell": 3}}, "PBE0-D3(BJ) against ωB97M-V": {"on_each_member's_sign": {"agree": 4, "disagree": 0}, "on_each_pair's_order": {"agree": 3, "disagree": 0, "too_close_to_tell": 3}, "mean_difference": -0.0225, "mean_absolute_difference_as_percent_of_the_mean_size": 1.4, "mean_absolute_difference_in_changes_between_members_as_percent_of_their_mean_size": 13.0}, "r²SCAN-D4 against ωB97M-V": {"on_each_member's_sign": {"agree": 4, "disagree": 0}, "on_each_pair's_order": {"agree": 3, "disagree": 0, "too_close_to_tell": 3}, "mean_difference": -0.05, "mean_absolute_difference_as_percent_of_the_mean_size": 3.0, "mean_absolute_difference_in_changes_between_members_as_percent_of_their_mean_size": 11.1}, "B2GP-PLYP-D3(BJ) against ωB97M-V": {"on_each_member's_sign": {"agree": 4, "disagree": 0}, "on_each_pair's_order": {"agree": 3, "disagree": 0, "too_close_to_tell": 3}, "mean_difference": 0.035, "mean_absolute_difference_as_percent_of_the_mean_size": 2.1, "mean_absolute_difference_in_changes_between_members_as_percent_of_their_mean_size": 25.9}}}, {"quantity": "the threshold at 0 K of dissociative ionisation, in eV", "methods_and_checks": ["A threshold is the least energy that an electron has to bring for the parts at rest, with no barrier or resonance calculated, and a negative one means that the step gives out energy. Single points in PySCF, in a triple-zeta basis with diffuse functions (quadruple zeta for CCSD(T)), on ωB97X-D3(BJ) structures, with a shared spin–orbit shift and, unless the value is vertical, zero-point energy. A member may never have been made. Each ion has the lowest form that any start reached. Other isomers weren't searched for, and may lie lower. The check that follows covers only the members that are marked as within it. On 16 measured thresholds of dissociative ionisation (of halomethanes, three hydrides and three carbonyls), ωB97M-V is off by a mean of 0.25 eV (2.1%), which passes the limit of 3% that was set beforehand, as do its trends."], "members": [{"member": "e⁻ + ZnH(OSiMe3) → ZnH⁺ + OSiMe3 + 2 e⁻ (X = H)", "ωB97M-V": 12.39, "PBE0-D3(BJ)": 12.31, "r²SCAN-D4": 12.51, "B2GP-PLYP-D3(BJ)": 12.56, "CCSD(T)": 12.69}, {"member": "e⁻ + ZnMe(OSiMe3) → ZnMe⁺ + OSiMe3 + 2 e⁻ (X = Me)", "ωB97M-V": 11.85, "PBE0-D3(BJ)": 11.72, "r²SCAN-D4": 11.87, "B2GP-PLYP-D3(BJ)": 11.93}, {"member": "e⁻ + ZnEt(OSiMe3) → ZnEt⁺ + OSiMe3 + 2 e⁻ (X = Et)", "ωB97M-V": 11.52, "PBE0-D3(BJ)": 11.34, "r²SCAN-D4": 11.46, "B2GP-PLYP-D3(BJ)": 11.57}, {"member": "e⁻ + Zn(OSiMe3)2 → Zn(OSiMe3)⁺ (rearranged) + OSiMe3 + 2 e⁻ (X = OSiMe3, trimethylsiloxo)", "note": "Zn(OSiMe3)⁺ has 1 stretched or broken C–Si bond (5.30 Å) and 1 new Zn–C contact at a bonding distance (1.91 Å). So this value isn't comparable with an intact ion's.", "ωB97M-V": 10.43, "PBE0-D3(BJ)": 10.36, "r²SCAN-D4": 10.38, "B2GP-PLYP-D3(BJ)": 10.56}], "agreement": {"margin": 0.05, "all methods": {"on_each_member's_sign": {"agree": 4, "disagree": 0}, "on_each_pair's_order": {"agree": 6, "disagree": 0}}, "PBE0-D3(BJ) against ωB97M-V": {"on_each_member's_sign": {"agree": 4, "disagree": 0}, "on_each_pair's_order": {"agree": 6, "disagree": 0}, "mean_difference": -0.115, "mean_absolute_difference_as_percent_of_the_mean_size": 1.0, "mean_absolute_difference_in_changes_between_members_as_percent_of_their_mean_size": 6.1}, "r²SCAN-D4 against ωB97M-V": {"on_each_member's_sign": {"agree": 4, "disagree": 0}, "on_each_pair's_order": {"agree": 6, "disagree": 0}, "mean_difference": 0.0075, "mean_absolute_difference_as_percent_of_the_mean_size": 0.5, "mean_absolute_difference_in_changes_between_members_as_percent_of_their_mean_size": 9.8}, "B2GP-PLYP-D3(BJ) against ωB97M-V": {"on_each_member's_sign": {"agree": 4, "disagree": 0}, "on_each_pair's_order": {"agree": 6, "disagree": 0}, "mean_difference": 0.108, "mean_absolute_difference_as_percent_of_the_mean_size": 0.9, "mean_absolute_difference_in_changes_between_members_as_percent_of_their_mean_size": 6.6}}}, {"quantity": "the threshold at 0 K of dissociative attachment, with the electron on what remains, in eV", "methods_and_checks": ["A threshold is the least energy that an electron has to bring for the parts at rest, with no barrier or resonance calculated, and a negative one means that the step gives out energy. Single points in PySCF, in a triple-zeta basis with diffuse functions (quadruple zeta for CCSD(T)), on ωB97X-D3(BJ) structures, with a shared spin–orbit shift and, unless the value is vertical, zero-point energy. A member may never have been made. Each ion has the lowest form that any start reached. Other isomers weren't searched for, and may lie lower. Thresholds of attachment aren't checked against measurements."], "members": [{"member": "e⁻ + ZnH(OSiMe3) → ZnH⁻ + OSiMe3 (X = H)", "ωB97M-V": 3.75, "PBE0-D3(BJ)": 3.62, "r²SCAN-D4": 3.66, "B2GP-PLYP-D3(BJ)": 3.97, "CCSD(T)": 4.03}, {"member": "e⁻ + ZnMe(OSiMe3) → ZnMe⁻ + OSiMe3 (X = Me)", "ωB97M-V": 3.79, "PBE0-D3(BJ)": 3.67, "r²SCAN-D4": 3.7, "B2GP-PLYP-D3(BJ)": 3.93}, {"member": "e⁻ + ZnEt(OSiMe3) → ZnEt⁻ + OSiMe3 (X = Et)", "ωB97M-V": 3.76, "PBE0-D3(BJ)": 3.65, "r²SCAN-D4": 3.68, "B2GP-PLYP-D3(BJ)": 3.91}, {"member": "e⁻ + Zn(OSiMe3)2 → Zn(OSiMe3)⁻ + OSiMe3 (X = OSiMe3, trimethylsiloxo)", "ωB97M-V": 2.45, "PBE0-D3(BJ)": 2.4, "r²SCAN-D4": 2.38, "B2GP-PLYP-D3(BJ)": 2.62}], "agreement": {"margin": 0.05, "all methods": {"on_each_member's_sign": {"agree": 4, "disagree": 0}, "on_each_pair's_order": {"agree": 3, "disagree": 0, "too_close_to_tell": 3}}, "PBE0-D3(BJ) against ωB97M-V": {"on_each_member's_sign": {"agree": 4, "disagree": 0}, "on_each_pair's_order": {"agree": 3, "disagree": 0, "too_close_to_tell": 3}, "mean_difference": -0.103, "mean_absolute_difference_as_percent_of_the_mean_size": 3.0, "mean_absolute_difference_in_changes_between_members_as_percent_of_their_mean_size": 6.2}, "r²SCAN-D4 against ωB97M-V": {"on_each_member's_sign": {"agree": 4, "disagree": 0}, "on_each_pair's_order": {"agree": 3, "disagree": 0, "too_close_to_tell": 3}, "mean_difference": -0.0825, "mean_absolute_difference_as_percent_of_the_mean_size": 2.4, "mean_absolute_difference_in_changes_between_members_as_percent_of_their_mean_size": 1.7}, "B2GP-PLYP-D3(BJ) against ωB97M-V": {"on_each_member's_sign": {"agree": 4, "disagree": 0}, "on_each_pair's_order": {"agree": 3, "disagree": 0, "too_close_to_tell": 3}, "mean_difference": 0.17, "mean_absolute_difference_as_percent_of_the_mean_size": 4.9, "mean_absolute_difference_in_changes_between_members_as_percent_of_their_mean_size": 6.5}}}]}